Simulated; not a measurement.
{"formula": "Ir2Ge5", "space_group": "C2/c", "property": "band gap", "method": {"name": "HSE06, without phonons or spin–orbit coupling", "program": "dft", "known_error": "In our tests HSE06 closed several narrow gaps, of up to 0.3 eV, and an optical one of 0.75 eV. A zero can also be false where the real crystal has a lower symmetry."}, "values": {"band_gap_eV": 0.0, "band_gap_with_spin_orbit_eV": null}, "structure": {"cell": {"a": 12.724, "b": 6.279, "c": 6.107, "beta": 104.12}, "sites": [["Ir", "8f", 0.1105, 0.2376, 0.1028], ["Ge", "4e", 0, 0.9473, 0.25], ["Ge", "8f", 0.0907, 0.385, 0.4752], ["Ge", "8f", 0.1997, 0.1323, 0.7677]], "relaxed_in": "r²SCAN", "starting_structure": "a calculated one from the Alexandria database"}, "ground_state": {"method": "r²SCAN", "program": "dft", "energy_above_hull_meV_per_atom": 80, "band_gap_eV": 0.0, "band_gap_with_spin_orbit_eV": 0.0, "magnetic_order": "none"}, "notes_on_the_results": {"notes": ["HSE06 with spin–orbit coupling wasn't run, since so plain a metal would have no gap with it either."]}, "run_times": {"this_property": ["HSE06 single point with band energies (14 atoms, 75 k-points, bands at 15 k-points): 4.7 min on 16 vCPUs (AMD EPYC)."]}}